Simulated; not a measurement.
{"formula": "Ni5Ir3", "space_group": "P4/mmm", "property": "Mössbauer parameters", "of": {"nucleus": "193Ir"}, "method": {"name": "r²SCAN", "program": "dft", "known_error": "These runs use the DFT code's usual PAW data, as the ground state did."}, "notes": ["The hyperfine field rests on the calculated magnetic order, leaves out its orbital and dipolar parts, which can be as large, and isn't given as a value. It has hardly been tested at this nucleus, and may be several times off.", "Spin–orbit coupling is left out, which can move the gradients at and beside Ir. In our tests it moved some heavy elements' by next to nothing, and Bi's in Bi₂Se₃ by over half.", "The gradients are those of the magnetic state, whose order, uneven filling of the orbitals or slight distortion can give a site a gradient or an asymmetry that the structure's symmetry forbids.", "The remaining notes are on the crystal's structure and ground state.", "r²SCAN can give a metal moments that are too large, or that the real one lacks, and can choose the wrong order."], "values": {"sites": {"Ir1": {"isomer_shift_mm_per_s": 0.25, "quadrupole_splitting_mm_per_s": -0.1, "Vzz_1e21_V_per_m2": -0.68, "asymmetry": 0, "Vzz_axis": "along c", "contact_hyperfine_field_T": null}, "Ir2": {"isomer_shift_mm_per_s": 0.39, "quadrupole_splitting_mm_per_s": 0.84, "Vzz_1e21_V_per_m2": 5.41, "asymmetry": 0, "Vzz_axis": "along c", "contact_hyperfine_field_T": null}}, "mean_isomer_shift_mm_per_s": 0.34}, "structure": {"cell": {"a": 2.657, "c": 13.689}, "sites": [["Ni", "1a", 0, 0, 0], ["Ni", "2g", 0, 0, 0.2294], ["Ni", "2h", 0.5, 0.5, 0.1137], ["Ir", "1b", 0, 0, 0.5], ["Ir", "2h", 0.5, 0.5, 0.3585]], "relaxed_in": "r²SCAN", "starting_structure": "a calculated one from the Alexandria database"}, "ground_state": {"method": "r²SCAN", "program": "dft", "energy_above_hull_meV_per_atom": 75, "magnetic_order": "ferromagnetic"}, "notes_on_the_results": {"notes": ["The parameters are for atoms at rest. Velocities are for the γ ray of 73 keV. The splitting has the sign of eQVzz, for the ground level's tabulated quadrupole moment Q of +751 mb (Stone, IAEA, INDC(NDS)-0833, 2021). A site's number counts its element's sites in the structure's order.", "At Ir1 the calculation gives a contact hyperfine field of −16.8 T, counted as positive along the crystal's net spin moment.", "At Ir2 the calculation gives a contact hyperfine field of −24.0 T, counted as positive along the crystal's net spin moment.", "By Löwdin's projections in the DFT code, Ir1's d orbitals hold 7.86 electrons, and dxy + dx²−y² − (dxz + dyz)/2 − dz² is 0.00, with z along the axis of Vzz; Ir2's d orbitals hold 7.93 electrons, and dxy + dx²−y² − (dxz + dyz)/2 − dz² is −0.03, with z along the axis of Vzz. These counts move charge from anions to cations, so they compare only between sites with like neighbours, and to about 0.03 electron. A positive imbalance makes Vzz more positive, but uneven p orbitals, which aren't counted, often outweigh it.", "The isomer shift is against Ir metal, from the density at the nucleus by a straight line that is fitted to the measured shifts of 7 sites. So few sites make the known error itself unsure, and five of them are complex ions, which we calculated in salts of our own choice."]}, "run_times": {"this_property": ["r²SCAN single point with electric field gradients (8 atoms, 3,872 k-points, spin-polarised): 7.0 min on 4 vCPUs (Intel Xeon).", "r²SCAN single point with electric field gradients on a coarser k-mesh as a check (8 atoms, 1,944 k-points, spin-polarised): 1.8 min on 4 vCPUs (Intel Xeon).", "r²SCAN single point (8 atoms, 900 k-points, spin-polarised): 2.0 min on 4 vCPUs (AMD EPYC).", "Together these used 43 vCPU-minutes."]}}